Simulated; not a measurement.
{"step": "AlI3* → AlI2* + I*", "covered_by": "Ta*, 25 in the cell, or 17.9 a nm²", "face": "Al₃Ta(110)", "about": "Part of a network of reactions for the thermal atomic layer deposition of Al3Ta on itself. The slab was cut from the crystal at rev-vdW-DF2's lattice (a = 3.846, c = 8.550 Å), and is 8.1 Å thick, with its lowest 57% of atoms held and Al outermost. In rev-vdW-DF2 it had the lowest surface energy of 23 endings of 9 low-index faces that aren't polar, each in its smallest cell, at chemical potentials midway between those of the film's equilibria with its two neighbouring solids. In rev-vdW-DF2's tests of this slab with Cl, CO and an adatom, a finer k-mesh than the energies' moved an energy of adsorption by up to 0.01 eV (0.7%), a wider cell (where the site was the same) by 0.01 eV (0.6%), and more held layers by 0.04 eV (2.3%), where the percentages are of those energies' mean size.", "method": "Plane-wave PAW DFT in our DFT code. rev-vdW-DF2 made the structures and vibrations, from starts that learned potentials proposed, and r²SCAN+rVV10, optB88-vdW and RPBE are single points on those structures. optB88-vdW is close kin to rev-vdW-DF2, so their agreement shows little. RPBE has no dispersion, so it binds large fragments too weakly, to the slab and to each other. A star marks what is adsorbed. Energies are electronic, with no zero-point energy unless they say so. PET-MAD ran with D3 dispersion. The slab is Al66Ta18, with its lowest 48 atoms held, in a cell of 1.40 nm² by 27.5 Å, with a dipole correction. Its k-mesh is 2×2 shifted for structures and 3×3 for energies, which are extrapolated from a Gaussian smearing of 0.2 eV. Each energy had a search for lower electronic states. rev-vdW-DF2's also tested for a magnet, and the other methods have spin only where it found one. In a bond or a structure the slab's atoms are marked (s) and the layer's (l), and z is from the slab's highest atom under the layer alone. Atoms count as bonded within 1.22 times the sum of their covalent radii plus 0.1 Å, and hollows of different stacking aren't told apart. Wavenumbers are with the slab held still, so by the reduced mass the stretch of a bond to one of its atoms is too low, by up to about half where that atom is much the lighter. The layer is held still too, so the stretch of a heavy atom's bond to one of its light atoms can be several times too low. The layer serves as the surface. Its atoms stay near their places in the lowest arrangement found in which all touch the slab, and none of the slab's moves by over about 1.8 Å. Each energy is taken against that layer alone. Whatever the equation names is added to the whole layer. Whether such a layer would form, or last at a process's temperature, isn't tested here. Each reactant and product is at its lowest found, in a cell of its own with the whole layer.", "the_layer_alone_in_rev-vdW-DF2": {"copies_by_their_bonds": {"Ta to 1 Al": 11, "Ta to 4 Al and 1 Ta": 6, "Ta to 5 Al": 6, "Ta to 2 Al": 2}, "contacts_of_bonding_length_between_copies": {"Ta–Ta": 77}, "it_rebuilds_the_face": "It moves atoms of the slab by up to about 1.1 Å."}, "search": "The learned potential PET-MAD began 18 scans and 40 guesses with the bonds half made, and refined the lowest. DFT tried 2 of its lowest paths, and a lower one may exist. Moves between sites are taken to be faster than the step.", "known_errors": ["Against 15 barriers of small molecules on Ru, Rh, Ir and NiAl, derived from measurements (three are those of functionals that match molecular beams, one of them RPBE), the mean absolute error was 0.41 eV (46% of the mean size) in rev-vdW-DF2, 0.50 (55%) in r²SCAN+rVV10, 0.35 (39%) in optB88-vdW and 0.16 (18%) in RPBE. On average rev-vdW-DF2 put the 7 from the gas 0.56 eV (77%) too low, the 5 splittings on the surface 0.29 eV (31%) too low and the 3 recombinations 0.28 eV (22%) too high. In rev-vdW-DF2, 29 differences between them of over 0.2 eV (0.87 on average) were 58% off, and 86% had the right sign. So rev-vdW-DF2 missed our pass mark (0.2 eV and 25%, with differences under 50% off and 85% right in sign). RPBE met it. Trends between faces are barely tested. No measured case had a halogen, a precursor or a large ligand, or was on Mo or a silicide.", "In all 26 whole reactions that were checked against tabulated enthalpies (of metal halides, carbonyls and RuO₄), all four methods put the way from the gaseous precursor to the film too far uphill, by a mean 1.6 to 1.9 eV a molecule (47% to 57% of the mean size). Their spread doesn't show this error, and how it's shared among the steps is unknown.", "That check is of clean faces. Among spectators only two values were checked, water's binding among O on Ru and CO's barrier to burning among O on Rh (with 0.44 of a layer, against the measured 0.5), and the mean absolute error was 0.18 eV (20% of the mean size) in rev-vdW-DF2, 0.33 (37%) in r²SCAN+rVV10, 0.18 (21%) in optB88-vdW and 0.27 (30%) in RPBE. These are too few for a pass.", "A lower arrangement may exist. A fragment that is no step's reactant has seldom had such a start.", "Of 161 random states and tops on covered faces, a search twice as long from another seed found one lower by over 0.1 eV for 29 (18%), by 1.12 eV at most, and only a higher one for 25. It found one for 1 of the 2 that had none.", "In 14 random cases with no spin in the narrower cells, VASP's r²SCAN+rVV10 gave the saddles' heights over their two ends within 0.008 eV of this program's on average (1.0% of their mean size), and 0.04 eV at worst."], "outcome": "The top is a saddle that was converged on DFT's forces, with a negative curvature along its mode. DFT relaxations from its two sides gave the structures before and after it. Those could stop at 0.05 eV/Å, so either may be a shelf and no true minimum.", "top_above_the_reactants_eV": {"covered": {"rev-vdW-DF2": 0.02, "r²SCAN+rVV10": 0.04, "optB88-vdW": 0.03, "RPBE": 0.06, "range": "0.04 eV, of values near zero (0.02 eV without RPBE)"}, "clean": {"rev-vdW-DF2": 0.33, "r²SCAN+rVV10": 0.35, "optB88-vdW": 0.28, "RPBE": 0.24}}, "top_above_the_free_molecule_eV": {"covered": {"rev-vdW-DF2": -4.23, "r²SCAN+rVV10": -4.74, "optB88-vdW": -4.23, "RPBE": -3.1, "range": "1.64 eV, 40% of their mean size (0.51 eV without RPBE)", "signs": "agree"}, "clean": {"rev-vdW-DF2": -2.33, "r²SCAN+rVV10": -2.39, "optB88-vdW": -2.32, "RPBE": -1.33}}, "rise_of_the_top_from_the_clean_face_eV": {"rev-vdW-DF2": -1.9, "r²SCAN+rVV10": -2.35, "optB88-vdW": -1.91, "RPBE": -1.77, "range": "0.58 eV, 29% of their mean size (0.45 eV without RPBE)", "signs": "agree"}, "rates": {"about": "By transition-state theory, at kT/h over the highest in free energy of the top and the two sides, with no tunnelling, diffusion or count of equivalent paths. Where two fragments meet, a constant is per site, and is to be multiplied by both coverages. The adsorbate's atoms vibrate harmonically on a rigid slab, with imaginary modes and those under 50 cm⁻¹ raised to that, which understates the entropy of what is loosely bound. They leave out the layer's own vibrations and the entropy of its arrangements. The products apart have no energy here, so no rise to them is counted.", "°C": [200, 300, 400], "forward": {"rev-vdW-DF2_zero_point_change_to_the_top_eV": -0.01, "rev-vdW-DF2_prefactor_over_the_top_at_300_°C_per_s": "1.7e+12", "log10_rate_constant_per_s": {"rev-vdW-DF2": [12.0, 12.1, 12.1], "r²SCAN+rVV10": [11.8, 11.9, 12.0], "optB88-vdW": [12.0, 12.0, 12.1], "RPBE": [11.7, 11.8, 11.9], "range": [0.3, 0.3, 0.2], "range_without_RPBE": [0.2, 0.2, 0.1]}}, "from_the_gas": {"about": "Of an ideal gas that is trapped at every collision, and then either leaves or takes this step, on 15 sites a nm².", "collisions_per_site_and_s_at_10_Pa": [4000.0, 3600.0, 3400.0], "log10_chance_per_collision": {"rev-vdW-DF2": [0.0, 0.0, 0.0], "r²SCAN+rVV10": [0.0, 0.0, 0.0], "optB88-vdW": [0.0, 0.0, 0.0], "RPBE": [0.0, 0.0, 0.0], "range": [0.0, 0.0, 0.0], "range_without_RPBE": [0.0, 0.0, 0.0]}}}, "in_rev-vdW-DF2": {"apart": {"AlI3*": "Al to 3 Ta; I to 1 Ta (×2); I to 2 Ta"}, "along_the_path": {"before": {"eV_against_the_top_on_the_structures_mesh": -0.02, "parting_Al1–I2_Å": 2.65, "bonded": "Al to 3 Ta; I to 1 Ta (×2); I to 2 Ta"}, "top": {"eV_against_the_top_on_the_structures_mesh": 0.0, "parting_Al1–I2_Å": 2.77, "bonded": "Al to 3 Ta; I to 1 Ta (×2); I to 2 Ta"}, "after": {"eV_against_the_top_on_the_structures_mesh": -1.71, "parting_Al1–I2_Å": 3.73, "bonded": "Al to 3 Ta; I to 3 Ta (×2); I to 2 Ta"}}, "at_the_top": {"bonds_to_the_slab_Å": {"Al1–Ta(l)": [2.74, 2.77, 2.83], "I2–Ta(l)": [2.94], "I3–Ta(l)": [2.99], "I4–Ta(l)": [2.86, 3.19]}, "own_bonds_Å": {"Al1–I2": 2.77, "Al1–I3": 2.65, "Al1–I4": 2.84}, "bader_charge_e": -0.9, "bader_charges_e": {"Al1": 0.99, "I2": -0.63, "I3": -0.65, "I4": -0.61}, "work_function_eV": {"the_layer_alone": 4.11, "with_it": 4.01}, "wavenumbers_cm-1": "34i 24 25 30 35 48 80 89 98 218 237 280", "structure_Å": "Al1 0.00 0.00 4.52; I2 1.07 2.45 5.25; I3 1.05 -2.22 5.53; I4 -2.84 -0.02 4.45; Ta(l) -0.92 -0.13 1.91; Ta(l) 1.49 1.26 2.60; Ta(l) 1.49 -1.51 2.65; Ta(l) -4.02 -0.14 1.85"}}, "notes": ["Past the top further bonds part, to give AlI* + 2 I*, so the path doesn't end at the equation's products."], "doubts": ["Some of these results are doubtful; see the notes after them."], "notes_on_the_results": {"doubts": ["In rev-vdW-DF2 1 of 4 starts of AlI3* didn't stay as they were. The lowest of those became Al* + 3 I*, 3.08 eV below the given state, which may be short-lived.", "On PET-MAD 111 of 112 starts of AlI3* broke up, so it may split as it lands. Its state is only the lowest that stayed whole."]}, "run_times": ["a search for a fragment's layers with the learned potential PET-MAD (114 atoms): 4,065 s on 16 vCPUs (AMD EPYC).", "anneals by molecular dynamics, and relaxations with a learned potential, and not DFT (109 atoms): 120 s on one shared H100.", "relaxations with a learned potential, and not DFT (109 atoms): 1 s on one shared H100.", "rev-vdW-DF2 relaxation of a slab in our DFT code (109 atoms): 478 s on 16 vCPUs (AMD EPYC).", "rev-vdW-DF2 single point on a slab in our DFT code, with a search for lower electronic states, 4 runs (109 to 113 atoms): 120 to 2,194 s each on 16 vCPUs (AMD EPYC, Intel Xeon).", "a search for a fragment's poses with the learned potential PET-MAD (113 atoms): 1,522 s on 16 vCPUs (Intel Xeon).", "a search for a step's saddles with the learned potential PET-MAD (113 atoms): 1,207 s on 16 vCPUs (Intel Xeon).", "rev-vdW-DF2 search for a saddle and its ends in our DFT code, with the learned potential PET-MAD choosing the steps (113 atoms): 3,853 s on 16 vCPUs (Intel Xeon).", "r²SCAN+rVV10 single point on a slab in our DFT code, with a search for lower electronic states, 2 runs (109 to 113 atoms): 425 to 492 s each on 16 vCPUs (AMD EPYC, Intel Xeon).", "optB88-vdW single point on a slab in our DFT code, with a search for lower electronic states, 2 runs (109 to 113 atoms): 168 to 207 s each on 16 vCPUs (Intel Xeon).", "RPBE single point on a slab in our DFT code, with a search for lower electronic states, 2 runs (109 to 113 atoms): 104 to 157 s each on 16 vCPUs (AMD EPYC, Intel Xeon).", "rev-vdW-DF2 force constants of an adsorbate by finite differences in our DFT code (113 atoms): 1,043 s on 16 vCPUs (Intel Xeon)."]}